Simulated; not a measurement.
{"formula": "BaPd2Zn5", "space_group": "Immm", "property": "relaxed structure and formation energy", "method": {"name": "r²SCAN", "program": "dft", "known_error": "On alloys and other crystals with few anions or none in our tests, it missed measured formation enthalpies by 0.05 eV per atom and volumes by 1.5% on average. Its competing phases and elements may have used any of our builds. Put on one zero, their energies agreed within 0.13 meV per atom in nine of ten, but about one magnetic run in fifty ended in another state."}, "notes": ["A learned potential took the relaxation's first steps, and DFT finished it. No distortion of lower symmetry was looked for, except any that an order of spins or orbitals brings, so the crystal may be unstable against one.", "The hull is built from a list of measured and predicted phases of these elements, in the same method. Most of those were relaxed by a learned potential and then loosely by DFT, which in a few left the potential's cell as it was.", "In our tests the cohesive energies of 22 transition metals missed by 0.4 eV per atom on average, and a compound carries its elements' errors in proportion.", "The states at the Fermi level are averaged over about 0.1 eV.", "A label such as Zn1 counts that element's sites, in the structure's order.", "The formation energy is relative to bcc Ba, fcc Pd (ferromagnetic in r²SCAN, unlike the real metal; the moments lower that metal by about 10 meV per Pd atom) and hcp Zn.", "Our list of phases has no other structure of this formula, so none was compared."], "values": {"formation_energy_eV_per_atom": -0.362, "energy_above_hull_meV_per_atom": 87, "cohesive_energy_eV_per_atom": 2.56, "band_gap_eV": 0.0, "states_at_fermi_level_per_eV_per_atom": 0.45, "unenhanced_sommerfeld_coefficient_mJ_per_K2_per_mol_of_atoms": 1.06, "density_g_per_cm3": 7.25, "volume_Å3_per_atom": 19.37, "magnetic_order": "none", "dimensions_of_bonding": 3, "is_polar": false, "nearest_neighbours_Å": {"Pd–Zn": 2.46, "Ba–Pd": 3.35}, "neighbours": {"Ba": "4 Pd at 3.35 Å and 14 Zn (8 at 3.51, 2 at 3.66 and 4 at 3.74 Å)", "Pd": "7 Zn (1 at 2.46, 2 at 2.57 and 4 at 2.62 Å) and 2 Ba at 3.35 Å", "Zn1": "2 Pd at 2.46 Å (180° apart), 8 Zn at 2.92 Å and 2 Ba at 3.66 Å", "Zn2": "3 Pd (1 at 2.57 and 2 at 2.62 Å), 6 Zn at 2.64 to 3.15 Å and 3 Ba (2 at 3.51 and 1 at 3.74 Å)"}, "lowest_mixture_of_other_formulas": [{"formula": "BaPd4Zn9", "space_group": "I4/mcm", "share_of_atoms": 0.438, "formation_energy_eV_per_atom": -0.461, "structure_is_by_analogy": true}, {"formula": "BaPd2Zn3", "space_group": "Cmcm", "share_of_atoms": 0.375, "formation_energy_eV_per_atom": -0.529, "structure_is_from": "OQMD"}, {"formula": "BaZn5", "space_group": "Cmcm", "share_of_atoms": 0.188, "formation_energy_eV_per_atom": -0.26, "structure_is_from": "the Materials Project"}], "energy_above_that_mixture_meV_per_atom": 87}, "structure": {"cell": {"a": 4.165, "b": 7.33, "c": 10.154}, "sites": [["Ba", "2a", 0, 0, 0], ["Pd", "4j", 0.5, 0, 0.2582], ["Zn", "2d", 0.5, 0, 0.5], ["Zn", "8l", 0, 0.1799, 0.3449]], "relaxed_in": "r²SCAN", "before_relaxation": {"source": "a calculated one from the Alexandria database", "space_group": "Immm", "cell": {"a": 4.213, "b": 7.397, "c": 10.317}, "sites": [["Ba", "2a", 0, 0, 0], ["Pd", "4j", 0.5, 0, 0.2579], ["Zn", "2d", 0.5, 0, 0.5], ["Zn", "8l", 0, 0.181, 0.3464]]}}, "notes_on_the_results": {"notes": ["No lower state came from starting with parallel spins."]}, "run_times": {"relaxation_and_ground_state": ["The learned potential PET-MAD, first guess at the structure, which DFT may not use (8 atoms): 12 s on 4 vCPUs (AMD EPYC).", "r²SCAN single point, 5 runs (8 atoms): from 11 s (288 k-points, light settings) to 23 s (576 k-points) on 4 vCPUs (AMD EPYC), summing to 85 s.", "r²SCAN relaxation (8 atoms, 288 k-points, 6 steps): 6 s on 16 vCPUs (AMD EPYC).", "r²SCAN single point with band energies (8 atoms, 288 k-points, bands at 244 k-points): 16 s on 16 vCPUs (AMD EPYC).", "Together these used 12 vCPU-minutes."]}}